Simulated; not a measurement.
{"formula": "K2OsF6", "space_group": "P-3m1", "property": "effective masses", "method": {"name": "r²SCAN without spin–orbit coupling or phonons, as the bare bands' conductivity masses, averaged over each edge's carriers at 300 K", "program": "The DFT code and BoltzTraP2 26.3.1"}, "notes": ["A carrier's mass is the harmonic mean over directions.", "The distance to the next band is the least at one k-point, among the states within 0.1 eV of the edge.", "The masses are averaged over magnetic domains.", "The moments are held in their order, which a real crystal may have lost at 300 K. Another order, even of nearly the same energy, can halve or double a heavy mass.", "Values are capped at 50 mₑ. A heavier mass is only rough, and the interpolation's noise can make it far too light.", "The remaining notes are on the crystal's structure and ground state.", "With spin–orbit coupling a gap in r²SCAN is usually too narrow, so it needn't be nearer the real one than the gap without.", "The magnetic orders were compared without spin–orbit coupling, which is strong on Os, and can change which is lowest.", "r²SCAN can choose the wrong magnetic order, or give one to a crystal that really has none."], "caution": "Some of these results are doubtful; see the notes after them.", "values": {"electron_mass_mₑ": 30, "electron_masses_by_direction_mₑ": {"in the ab plane": 21, "along c": "over 50"}, "electron_density_of_states_mass_mₑ": 18, "effective_density_of_conduction_states_at_300_K_per_cm3": 1.9e+21, "distance_to_the_next_conduction_band_of_its_spin_eV": 0.01, "hole_mass_mₑ": "over 50", "hole_masses_by_direction_mₑ": {"in the ab plane": 40, "along c": "over 50"}, "hole_density_of_states_mass_mₑ": 24, "effective_density_of_valence_states_at_300_K_per_cm3": 3e+21, "distance_to_the_next_valence_band_of_its_spin_eV": 0.57}, "structure": {"cell": {"a": 5.873, "c": 4.439}, "sites": [["K", "2d", "1/3", "2/3", 0.2891], ["Os", "1a", 0, 0, 0], ["F", "6i", 0.1652, 0.8348, 0.7767]], "relaxed_in": "r²SCAN", "starting_structure": "a calculated one, made by putting other elements into a structure from the Materials Project or the Crystallography Open Database and relaxing it with the learned potential PET-OMat"}, "ground_state": {"method": "r²SCAN", "program": "dft", "energy_above_hull_meV_per_atom": 0, "magnetic_order": "antiferromagnetic", "kind_of_order_is_decided_in_this_method": false}, "notes_on_the_results": {"notes": ["Spin–orbit coupling, which is left out, takes much of r²SCAN's gap, so the real masses may be far from these, and even several times lighter.", "Electrons: 21.4 mₑ in the ab plane and 190 along c, with a harmonic mean of 30.3. Their density-of-states mass, with all bands and valleys, is 18.1 mₑ. At the edge's own wavevector, the next band of its spin lies 0.06 eV higher. Among the states within 0.1 eV of the edge, that vertical distance falls to about 0.01 eV.", "Holes: 40.2 mₑ in the ab plane and 150 along c, with a harmonic mean of 53. Their density-of-states mass, with all bands and valleys, is 24.1 mₑ. At the edge's own wavevector, the next band of its spin lies 0.60 eV lower. Among the states within 0.1 eV of the edge, that vertical distance falls to about 0.57 eV.", "The gap of these bands, 0.74 eV, is well under HSE06's, 2.28, so their edges may be other states than the real ones, or have other shapes.", "The magnetic cell is twice as large as the crystal's primitive cell. That folds the bands, so the next band can be the same one, brought from another wavevector.", "The interpolation failed our checks on a uniform k-mesh of 196 points, so these masses are from one of 560, with any finer points near the band edges.", "The remaining notes are on the crystal's structure and ground state.", "Learned potentials relaxed some other structures of this formula and put them higher, and DFT didn't calculate them, so one may still be lower.", "The magnetic order is undecided, since the lowest states are too close to rank with confidence.", "The gap depends on the order: in r²SCAN and on the same k-points, another state, with a net moment of 2.0 μB per formula unit, has a gap that is 0.08 eV narrower.", "Without a U, the gap in r²SCAN of a compound with moments on an open d shell can be several times too narrow.", "By the formula's charges, its Os has four 5d electrons, and in an octahedron spin–orbit coupling usually leaves such an ion with no moment (J = 0). So the real crystal may well have no moments on Os, and no order of them. In our tests K₂OsBr₆ and Ba₂YIrO₆ kept their moments even with the coupling, though both are really non-magnetic (Warzanowski et al., doi:10.1103/PhysRevB.108.125120, 2023; and Hammerath et al., arXiv:1707.06027, 2017)."], "on_the_method": {"known_error": "We have no test on magnets or on bands as narrow as its electrons' and holes', whose masses depend strongly on the functional, and whose real carriers often hop as small polarons."}}, "run_times": {"this_property": ["r²SCAN single point with band energies, 10 runs (18 atoms, 240 k-points, spin-polarised): from 18 s (bands at 1 k-point) to 4.1 min (bands at 320 k-points) on 16 vCPUs, summing to 11 min.", "BoltzTraP2, band interpolation and Boltzmann transport, 2 runs (18 atoms, 6 bands): 3 s (89 irreducible k-points) and 3 s (202 irreducible k-points) on 4 vCPUs (AMD EPYC).", "Together these used 3.0 vCPU-hours."]}}